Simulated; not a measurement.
{"formula": "BiMg2MnO6", "space_group": "Cmcm", "property": "phonon spectrum", "method": {"name": "harmonic phonons by finite displacements in r²SCAN+U", "program": "Our DFT code for the forces and phonopy 4.13 for the interpolation, with our own scripts for the force constants and sums", "known_error": "In our tests of r²SCAN, 11 of 136 crystals with a measured structure had an imaginary mode, and in 7 crystals whose lowest mode was at 20i to 73i cm⁻¹, VASP's lay within 9 cm⁻¹ of it."}, "notes": ["The force constants are from frozen waves at 8 distinct wavevectors, on a superlattice that is at least 10 Å across.", "Its magnetic state has less symmetry than its space group, as has any distortion that comes with it, which can split modes, and where it makes two kinds of one named point, the softer is listed.", "The LO–TO splitting is from Born charges and ε∞ found by perturbation theory in our DFT code with PBEsol+U, on the crystal as relaxed in PBEsol+U, with a U of 3.9 eV on Mn, so the longitudinal modes and the highest frequency are less sure than the rest.", "The optical frequencies at Γ are without the shift of the longitudinal modes.", "The zone's boundary is listed only where a wave doubles the cell.", "The dispersion's lines are in the reciprocal axes of the conventional cell, and run from Γ up to the wave that doubles the primitive cell. A point with * is interpolated, which is least sure for the lowest branches, and can make a real mode imaginary. At ζ = 0 the longitudinal modes have their shift for that direction. The moments make some equivalent directions unlike. Each line is only one of those, and its indices don't say which.", "A negative frequency is an imaginary one.", "Wavevectors q are in the reciprocal axes of the conventional cell. After ≡ comes the shortest equivalent one.", "The vibrations are calculated without spin–orbit coupling, which can shift them with such heavy atoms.", "The remaining notes are on the crystal's structure and ground state.", "In our tests on oxides, the gap in r²SCAN with a U missed measured ones by 0.5 eV on average, and was about as often too wide as too narrow.", "r²SCAN+U can choose the wrong magnetic order, or give one to a crystal that really has none."], "caution": "Some of these results are doubtful; see the notes after them.", "values": {"has_imaginary_modes": true, "most_imaginary_frequency_cm-1": -59, "most_imaginary_at": "q = (1, 0, 0) ≡ (0, 1, 0)", "highest_frequency_cm-1": 946, "optical_frequencies_at_gamma_cm-1": [-41, -10, 22, 74, 83, 84, 111, 135, 140, 141, 144, 149, 167, 170, 171, 230, 237, 239, 260, 273, 285, 299, 304, 304, 314, 314, 317, 339, 348, 355, 365, 371, 378, 382, 386, 387, 389, 418, 420, 425, 444, 450, 478, 483, 497, 499, 551, 554, 594, 733, 769, 831, 845, 851, 895, 902, 911], "highest_longitudinal_frequency_at_gamma_cm-1": 936, "frequencies_at_zone_boundary_cm-1": {"q = (1, 0, 0) ≡ (0, 1, 0)": [-59, 14, 37, 57, 65, 72, 77, 83, 104, 132, 133, 138, 138, 139, 151, 158, 176, 191, 198, 226, 233, 254, 256, 284, 299, 304, 314, 318, 336, 340, 343, 352, 358, 369, 371, 386, 388, 389, 398, 400, 411, 417, 432, 443, 447, 455, 483, 501, 551, 553, 569, 597, 733, 769, 826, 848, 858, 898, 898, 946], "q = (1/2, 1/2, 1/2)": [-29, -28, 63, 63, 69, 69, 103, 103, 122, 122, 143, 144, 163, 164, 177, 177, 230, 230, 235, 236, 253, 254, 277, 277, 293, 293, 302, 303, 337, 337, 344, 344, 368, 368, 380, 380, 402, 402, 414, 414, 424, 424, 463, 463, 470, 470, 497, 497, 524, 524, 548, 548, 780, 780, 833, 833, 890, 890, 905, 906], "q = (1/2, 1/2, 0)": [-11, 26, 30, 40, 63, 77, 82, 83, 85, 117, 118, 126, 136, 141, 161, 170, 180, 182, 210, 228, 256, 259, 279, 279, 295, 298, 299, 318, 322, 328, 345, 349, 363, 364, 376, 378, 380, 391, 393, 400, 400, 410, 416, 445, 462, 482, 499, 514, 526, 551, 558, 595, 733, 769, 832, 849, 890, 895, 906, 927], "q = (0, 0, 1/2)": [-10, -9, 59, 59, 63, 63, 108, 108, 135, 135, 146, 146, 152, 152, 182, 182, 230, 231, 235, 235, 237, 237, 264, 264, 282, 282, 297, 297, 344, 344, 354, 354, 386, 386, 388, 388, 391, 391, 395, 395, 440, 440, 463, 463, 470, 470, 490, 490, 521, 521, 558, 558, 784, 784, 857, 857, 873, 873, 900, 901], "q = (1, 0, 1/2) ≡ (0, 1, 1/2)": [24, 24, 58, 58, 61, 61, 117, 117, 124, 124, 131, 131, 142, 142, 166, 166, 231, 231, 248, 249, 263, 263, 288, 288, 298, 298, 303, 303, 332, 332, 332, 332, 376, 377, 386, 386, 394, 394, 399, 399, 450, 450, 456, 456, 476, 476, 489, 489, 518, 518, 555, 555, 773, 773, 848, 848, 873, 873, 912, 912]}, "dispersion_cm-1": {"(ζ, 0, 0)": {"ζ = 0": [-41, -10, 0, 0, 0, 65, 74, 83, 84, 111, 135, 140, 141, 144, 149, 170, 170, 171, 230, 237, 239, 260, 273, 285, 300, 304, 304, 314, 314, 317, 339, 348, 355, 365, 372, 378, 382, 386, 387, 389, 418, 420, 444, 450, 478, 483, 487, 497, 536, 551, 554, 594, 733, 769, 831, 845, 895, 902, 911, 917], "ζ = 1/2*": [-33, 7, 36, 50, 58, 77, 83, 84, 87, 102, 113, 142, 142, 150, 158, 158, 185, 192, 202, 228, 252, 262, 264, 290, 299, 299, 305, 310, 320, 335, 342, 349, 359, 363, 376, 378, 384, 386, 394, 401, 403, 410, 415, 445, 460, 486, 499, 515, 522, 553, 559, 595, 733, 769, 828, 852, 884, 900, 905, 929], "ζ = 1": [-59, 14, 37, 57, 65, 72, 77, 83, 104, 132, 133, 138, 138, 139, 151, 158, 176, 191, 198, 226, 233, 254, 256, 284, 299, 304, 314, 318, 336, 340, 343, 352, 358, 369, 371, 386, 388, 389, 398, 400, 411, 417, 432, 443, 447, 455, 483, 501, 551, 553, 569, 597, 733, 769, 826, 848, 858, 898, 898, 946]}, "(0, ζ, 0)": {"ζ = 0": [-41, -10, 0, 0, 0, 23, 74, 83, 84, 118, 135, 140, 141, 144, 149, 167, 170, 171, 230, 237, 239, 265, 273, 285, 299, 304, 304, 314, 314, 339, 348, 355, 363, 371, 371, 378, 382, 386, 387, 389, 418, 420, 425, 444, 450, 478, 483, 499, 551, 553, 554, 595, 733, 769, 845, 851, 851, 895, 902, 936], "ζ = 1/2*": [-53, 17, 29, 35, 54, 56, 67, 88, 88, 127, 138, 145, 146, 147, 153, 156, 156, 167, 223, 229, 242, 267, 272, 282, 284, 301, 312, 313, 326, 339, 356, 357, 360, 367, 371, 375, 385, 388, 388, 398, 417, 418, 428, 443, 449, 469, 483, 500, 551, 551, 562, 596, 733, 769, 834, 849, 856, 897, 900, 941], "ζ = 1": [-59, 14, 37, 57, 65, 72, 77, 83, 104, 132, 133, 138, 138, 139, 151, 158, 176, 191, 198, 226, 233, 254, 256, 284, 299, 304, 314, 318, 336, 340, 343, 352, 358, 369, 371, 386, 388, 389, 398, 400, 411, 417, 432, 443, 447, 455, 483, 501, 551, 553, 569, 597, 733, 769, 826, 848, 858, 898, 898, 946]}, "(0, 0, ζ)": {"ζ = 0": [-41, 0, 0, 0, 22, 31, 83, 83, 84, 111, 135, 140, 141, 144, 149, 167, 170, 171, 231, 237, 239, 260, 273, 299, 299, 304, 304, 314, 317, 339, 348, 355, 358, 365, 371, 378, 382, 386, 387, 389, 420, 425, 444, 450, 478, 483, 495, 497, 499, 551, 554, 594, 769, 818, 831, 845, 851, 895, 902, 911], "ζ = 1/4*": [-28, -10, 32, 40, 62, 77, 81, 108, 133, 135, 139, 149, 151, 156, 157, 166, 169, 171, 234, 250, 251, 253, 270, 275, 287, 297, 299, 313, 326, 348, 348, 360, 370, 374, 380, 386, 387, 387, 394, 394, 415, 430, 452, 456, 474, 475, 492, 501, 515, 535, 544, 586, 773, 804, 842, 855, 857, 888, 900, 906], "ζ = 1/2": [-10, -9, 59, 59, 63, 63, 108, 108, 135, 135, 146, 146, 152, 152, 182, 182, 230, 231, 235, 235, 237, 237, 264, 264, 282, 282, 297, 297, 344, 344, 354, 354, 386, 386, 388, 388, 391, 391, 395, 395, 440, 440, 463, 463, 470, 470, 490, 490, 521, 521, 558, 558, 784, 784, 857, 857, 873, 873, 900, 901]}}, "density_of_states": {"bin_width_cm-1": 50, "percent_of_modes": [3, 7, 10, 7, 4, 10, 9, 12, 8, 7, 5, 3, 0, 0, 1, 3, 3, 4, 3], "percent_imaginary": 2.0}, "mean_frequency_cm-1": null, "zero_point_energy_meV_per_atom": null, "vibrational_entropy_J_per_K_mol_atoms": null, "isochoric_heat_capacity_J_per_K_mol_atoms": null}, "structure": {"cell": {"a": 7.913, "b": 12.197, "c": 5.409}, "sites": [["Bi", "4c", 0, 0.0941, 0.25], ["Mg", "8g", 0.1942, 0.4104, 0.25], ["Mn", "4c", 0, 0.6965, 0.25], ["O", "8e", 0.1687, 0, 0], ["O", "8f", 0, 0.3839, 0.0082], ["O", "8g", 0.1738, 0.7729, 0.25]], "relaxed_in": "r²SCAN+U (U = 1.7 eV on Mn)", "starting_structure": "a calculated one from the Open Quantum Materials Database"}, "ground_state": {"method": "r²SCAN+U", "program": "our DFT code", "energy_above_hull_meV_per_atom": 135, "magnetic_order": "antiferromagnetic", "kind_of_order_is_decided_in_this_method": false}, "notes_on_the_results": {"notes": ["There are imaginary modes at 7 of the 8 wavevectors that were calculated. The lowest calculated mode is 59i cm⁻¹ at the zone-boundary point q = (1, 0, 0) ≡ (0, 1, 0). It has 66% of its kinetic energy on O, 17% on Bi and 14% on Mn. O moves furthest. So the crystal would distort at 0 K, unless zero-point motion prevents it. Heat can make such a structure stable, which harmonic phonons can't show.", "The sums over the modes don't count as values, since they need every mode to be real. With every imaginary mode, which is 2.0% of all, taken as a real one of the same size, the sums over the zone give a mean frequency of 364 cm⁻¹, a zero-point energy of 67.8 meV per atom, and at 298 K an entropy of 21.5 and a heat capacity of 18.9 J/(K·mol of atoms). The lowest gap in the spectrum runs from 597 to 733 cm⁻¹.", "The forces are those of its calculated antiferromagnetic order at 0 K.", "The remaining notes are on the crystal's structure and ground state.", "The magnetic order is undecided, since the lowest states are too close to rank with confidence.", "The gap depends on the order: in r²SCAN+U and on the same k-points, another state, with a net moment of 2.0 μB per formula unit, has a gap that is 0.44 eV narrower."]}, "run_times": {"this_property": ["Our DFT code, r²SCAN+U single point, 271 runs (spin-polarised): from 24 s (40 atoms, 64 k-points) to 6.3 min (80 atoms, 32 k-points) on 16 vCPUs, summing to 12 h.", "Our DFT code, PBEsol+U single point, 3 runs (40 atoms, spin-polarised): from 15 s to 28 s (both of those: 24 k-points) on 16 vCPUs, summing to 67 s.", "Our DFT code, PBEsol+U search for the lowest filling of the orbitals (40 atoms, 6 k-points, spin-polarised, light settings): 23 s on 4 vCPUs (Intel Xeon).", "Our DFT code, PBEsol+U relaxation (40 atoms, 24 k-points, spin-polarised, 5 steps): 28 s on 16 vCPUs (Intel Xeon).", "Our DFT code, PBEsol+U single point with band energies, 2 runs (40 atoms, 80 k-points, spin-polarised): 47 s (bands at 45 k-points) and 2.4 min (bands at 93 k-points) on 16 vCPUs.", "Our DFT code, PBEsol+U DFPT permittivity and Born charges with their ground state (40 atoms, 36 k-points, further k-points of its own for the field's response, spin-polarised): 5.8 min on 16 vCPUs (Intel Xeon).", "phonopy, phonon spectrum and thermal properties from given force constants (20 atoms): 28 s on 4 vCPUs (Intel Xeon).", "phonopy, phonon density of states from given force constants (20 atoms): 10 s on 4 vCPUs (Intel Xeon).", "phonopy, phonon dispersion from given force constants (20 atoms): 1 s on 4 vCPUs (Intel Xeon).", "Together these used 198 vCPU-hours."]}}